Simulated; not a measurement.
{"formula": "Ir2Zn3Sn2", "space_group": "P6_3/mmc", "property": "plasma frequency and Fermi velocity", "method": {"name": "r²SCAN", "program": "The DFT code and BoltzTraP2 26.3.1", "known_error": "In our tests on 28 metals, its plasma frequencies missed the measured ones by 13% in the median and were mostly too high, most of all in the magnets Fe and FeSn, at 1.7 and 2.6 times the measured."}, "notes": ["BoltzTraP2 interpolated the bands from 16720 irreducible k-points. The sums over the Fermi surface are at 300 K, without spin–orbit coupling. The plasma frequency is Drude's, unscreened. All electrons are taken to have one mean free path λ, which isn't calculated. Correlations that make electrons heavier are left out."], "caution": "Some of these results are doubtful; see the notes after them.", "structure": {"cell": {"a": 4.288, "c": 15.52}, "sites": [["Ir", "2a", 0, 0, 0], ["Ir", "2c", "1/3", "2/3", 0.25], ["Zn", "2d", "1/3", "2/3", 0.75], ["Zn", "4e", 0, 0, 0.1682], ["Sn", "4f", "1/3", "2/3", 0.0731]], "relaxed_in": "r²SCAN", "starting_structure": "a calculated one, made by putting other elements into a structure from the Materials Project or the Crystallography Open Database and relaxing it with the learned potential PET-OMat"}, "values": {"plasma_frequency_eV": 5.38, "rms_fermi_velocity_1e5_m_per_s": 6.91, "resistivity_times_mean_free_path_1e-16_ohm_m2": 12.2, "lowest_plasma_frequency_eV": 3.95, "highest_plasma_frequency_eV": 5.96, "resistivity_times_mean_free_path_along_best_axis_1e-16_ohm_m2": 10.0, "resistivity_times_mean_free_path_along_worst_axis_1e-16_ohm_m2": 21.5}, "ground_state": {"method": "r²SCAN", "program": "dft", "energy_above_hull_meV_per_atom": 7, "magnetic_order": "none"}, "notes_on_the_results": {"notes": ["The plasma frequency is 5.96 eV in the ab plane and 3.95 along c, with a root mean square of 5.38. On their own k-mesh, these sums have 0.41 states per eV and atom at the Fermi level.", "The resistivity times λ is 10.0 × 10⁻¹⁶ Ω m² in the ab plane and 21.5 along c, with a harmonic mean of 12.2.", "These figures aren't quite converged: between the two densest k-meshes that were used, the lowest, the middle and the highest plasma frequency differ by 0.30, 0.00 and 0.00 eV, and their root mean square by 1%."]}, "run_times": {"this_property": ["r²SCAN single point with band energies (14 atoms, 243 k-points, bands at 32 k-points): 17 s on 4 vCPUs (AMD EPYC).", "r²SCAN single point with band energies, 34 runs (14 atoms, 243 k-points): from 10 s (bands at 81 k-points) to 72 s (bands at 1,287 k-points) on 16 vCPUs (AMD EPYC), summing to 26 min.", "BoltzTraP2, band interpolation and Boltzmann transport, 6 runs (14 atoms, 10 bands): from 10 s (32 irreducible k-points) to 1.9 min (2,979 irreducible k-points) on 4 vCPUs (AMD EPYC), summing to 3.0 min.", "BoltzTraP2, band interpolation and Boltzmann transport, 2 runs (14 atoms, 10 bands): 10 min (8,385 irreducible k-points) and 39 min (16,720 irreducible k-points) on 32 vCPUs (AMD EPYC).", "Together these used 33 vCPU-hours."]}}